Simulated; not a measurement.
{"formula": "ScTi2B6", "space_group": "P6/mmm", "property": "plasma frequency and Fermi velocity", "method": {"name": "r²SCAN", "program": "The DFT code and BoltzTraP2 26.3.1", "known_error": "In our tests on 28 metals, its plasma frequencies missed the measured ones by 13% in the median and were mostly too high, most of all in the magnets Fe and FeSn, at 1.7 and 2.6 times the measured."}, "notes": ["BoltzTraP2 interpolated the bands from 220 irreducible k-points. The sums over the Fermi surface are at 300 K, without spin–orbit coupling. The plasma frequency is Drude's, unscreened. All electrons are taken to have one mean free path λ, which isn't calculated. Correlations that make electrons heavier are left out."], "structure": {"cell": {"a": 5.302, "c": 3.322}, "sites": [["Sc", "1a", 0, 0, 0], ["Ti", "2c", "1/3", "2/3", 0], ["B", "6k", 0.3365, 0, 0.5]], "relaxed_in": "r²SCAN", "starting_structure": "a calculated one from the Alexandria database"}, "values": {"plasma_frequency_eV": 5.05, "rms_fermi_velocity_1e5_m_per_s": 6.75, "resistivity_times_mean_free_path_1e-16_ohm_m2": 13.2, "lowest_plasma_frequency_eV": 4.72, "highest_plasma_frequency_eV": 5.21, "resistivity_times_mean_free_path_along_best_axis_1e-16_ohm_m2": 12.4, "resistivity_times_mean_free_path_along_worst_axis_1e-16_ohm_m2": 15.1}, "ground_state": {"method": "r²SCAN", "program": "dft", "energy_above_hull_meV_per_atom": 13, "magnetic_order": "none"}, "notes_on_the_results": {"notes": ["The plasma frequency is 5.21 eV in the ab plane and 4.72 along c, with a root mean square of 5.05. On their own k-mesh, these sums have 0.19 states per eV and atom at the Fermi level.", "The resistivity times λ is 12.4 × 10⁻¹⁶ Ω m² in the ab plane and 15.1 along c, with a harmonic mean of 13.2."]}, "run_times": {"this_property": ["r²SCAN single point with band energies, 2 runs (9 atoms, 768 k-points): 7 s (bands at 96 k-points) and 12 s (bands at 220 k-points) on 4 vCPUs (AMD EPYC).", "r²SCAN single point with band energies (9 atoms, 768 k-points, bands at 320 k-points): 7 s on 16 vCPUs (AMD EPYC).", "BoltzTraP2, band interpolation and Boltzmann transport, 2 runs (9 atoms, 3 bands): 6 s (96 irreducible k-points) and 10 s (220 irreducible k-points) on 4 vCPUs (AMD EPYC).", "Together these used 4.2 vCPU-minutes."]}}